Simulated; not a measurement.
{"material": "Ti₂AlC on AlN(000-1)", "family": "contacts to nitride semiconductors", "design": {"semiconductor": "AlN", "face": "(000-1)", "contact": "Ti2AlC"}, "name": "Ti₂AlC on AlN(000-1)", "semiconductor": "AlN", "semiconductor_face": "(000-1)", "contact": "Ti2AlC", "contact_structure": "MAX phase", "contact_space_group": "P6_3/mmc", "spin": "none, so any magnetic order is left out", "terminating_element": null, "segregated_element": null, "method": "Periodic cells of alternating semiconductor and contact, each with two interfaces and its own orientation of the contact, which takes the strain. The learned potential PET-MAD chose each cell's endings and arrangement. Our DFT code then relaxed all but the semiconductor's middle in r²SCAN (PAW, 480 eV). A barrier joins r²SCAN's Fermi level to the bulk's HSE06 band edges through the electrostatic potential in that middle, with spin–orbit coupling in the valence edge. It is the named face's, and the interface energy is the mean of that face's and the opposite one's. The interface energy is against the bulk semiconductor and the strained contact, whose strain energy is the learned potential's, at the chemical potentials given, which are in the middle of any range that is left free, and against the pure element for any added atoms. That with no reservoir has each cell at the potentials that favour it least, of those that the two crystals allow. A relaxation has settled once its forces are under 0.12 eV/Å and the next step promises under 0.03 eV, or once they are under 0.35 eV/Å and two steps have gained under 0.03 eV.", "check_against_measurements": {"summary": "This method failed its comparison with measurements on such contacts. Against published electron barriers of 13 contacts on GaN and AlN, it was 1.16 eV off (root mean square), though studies of n-type and p-type layers differ by more than that among themselves. Within one study, the difference between two contacts was 1.00 eV off, which is worse than the 0.42 eV of predicting none. AlGaN₂, BN, most compounds and interface energies are unchecked. That comparison came before the search was made to favour stoichiometric faces, and a rerun of most of its cases was still worse than predicting none. The calculated gaps of GaN and AlN are 3.15 and 5.61 eV, against a measured 3.43 (Liu et al., MRS Proceedings) and 6.02 (Physical Review B 82, 075208, 2010). So these values are this method's, and aren't known to be a real contact's.", "properties": {}}, "notes": ["on this polar face the barrier is rough, as the potential's slope in the semiconductor's middle is followed in a straight line to the face", "every interface is clean and at 0 K; the search lets the outer 3 to 4 Å of each crystal mix, which for a reactive metal can take up most or all of the contact, as that may be only 11 Å thick", "the search is short and can miss the lowest arrangement, and the barriers have no image lowering or band bending", "the k-mesh is shifted to leave out the zone's centre, so states at a band's very edge aren't sampled; a negative barrier means that the Fermi level lies in the band, and its size is rough", "VASP supplied the band edges' small steps from the k-mesh to the true extrema, and the spin–orbit shift", "in choosing the cells, any more or less N than a stoichiometric face has was priced at whichever end of the semiconductor's range of chemical potentials favours it least", "the search could add or remove outer atoms, so the element that meets the contact needn't be the one that usually ends this face"], "caution": "Some of these results are doubtful; see the notes after them.", "electron_barrier_eV": 0.32, "hole_barrier_eV": 5.29, "hse06_band_gap_eV": 5.61, "interface_energy_J_per_m2": -0.11, "interface_energy_with_no_reservoir_J_per_m2": 1.46, "values_are": "means over the cells", "cells_without_a_result": 0, "barrier_standard_error_eV": 0.27, "barrier_standard_error_is": "from the 0.27 eV by which such a contact's cells usually scatter", "chemical_potentials_against_the_elements_eV": {"Al": -1.63, "N": -1.63, "Ti": -0.42, "C": -0.84}, "cells": [{"contact_face": "(0001)", "contact_strains_percent": [1.7, 1.7], "area_angstrom2": 25.1, "formula": "C12Al36N27Ti24", "electron_barrier_eV": 0.32, "hole_barrier_eV": 5.29, "interface_energy_J_per_m2": -0.11, "rough_electron_barrier_at_the_opposite_face_eV": 3.23, "k_mesh": [6, 6, 1], "largest_force_eV_per_angstrom": 0.068, "relaxation_settled": true, "thickest_mixed_layer_angstrom": 0.0, "contact_atoms": 45, "contact_atoms_over_3.6_angstrom_from_the_semiconductors": 36, "structure_from_the_learned_potential": {"lattice_angstrom": [[4.659, 2.69, 0.0], [-4.659, 2.69, 0.0], [1.534, 0.89, 47.067]], "species": ["Ti", "Ti", "Ti", "C", "C", "C", "Ti", "Ti", "Ti", "Al", "Al", "Al", "N", "N", "N", "Al", "Al", "Al", "N", "N", "N", "Al", "Al", "Al", "N", "N", "N", "Al", "Al", "Al", "N", "N", "N", "Al", "Al", "Al", "N", "N", "N", "Al", "Al", "Al", "N", "N", "N", "Al", "Al", "Al", "N", "N", "N", "Al", "Al", "Al", "N", "N", "N", "Al", "Al", "Al", "N", "N", "N", "Ti", "Ti", "Ti", "C", "C", "C", "Ti", "Ti", "Ti", "Al", "Al", "Al", "Ti", "Ti", "Ti", "C", "C", "C", "Ti", "Ti", "Ti", "Al", "Al", "Al", "Ti", "Ti", "Ti", "C", "C", "C", "Ti", "Ti", "Ti", "Al", "Al", "Al"], "cartesian_positions_angstrom": [[1.557, 2.687, -14.701], [0.004, 5.377, -14.701], [-1.549, 2.687, -14.701], [0.004, 1.79, -13.597], [-1.549, 4.48, -13.597], [1.557, 4.48, -13.597], [0.004, 3.584, -12.411], [-1.549, 0.894, -12.411], [-3.102, 3.584, -12.411], [1.555, 2.69, -10.222], [4.66, 2.69, -10.222], [-1.551, 2.69, -10.222], [0.001, 3.587, -9.66], [1.554, 0.897, -9.66], [3.107, 3.587, -9.66], [0.0, 3.587, -7.735], [-1.553, 0.897, -7.735], [1.553, 0.897, -7.735], [0.0, 5.38, -7.179], [1.553, 2.689, -7.179], [-1.552, 2.69, -7.179], [-1.552, 2.69, -5.259], [0.001, -0.0, -5.259], [1.554, 2.69, -5.259], [1.553, 0.896, -4.691], [-1.552, 0.896, -4.691], [0.0, 3.586, -4.691], [1.553, 0.897, -2.781], [-1.553, 0.897, -2.781], [0.0, 3.586, -2.781], [-1.553, 2.69, -2.193], [0.0, 0.0, -2.193], [1.553, 2.69, -2.193], [-1.553, 2.69, -0.294], [0.0, 0.0, -0.294], [1.553, 2.69, -0.294], [1.553, 0.897, 0.294], [-1.553, 0.897, 0.294], [0.0, 3.586, 0.294], [1.553, 0.897, 2.193], [-1.553, 0.897, 2.193], [0.0, 3.586, 2.193], [-1.553, 2.69, 2.781], [0.0, 0.0, 2.781], [1.553, 2.69, 2.781], [-1.552, 2.69, 4.661], [0.001, 0.0, 4.661], [1.554, 2.69, 4.661], [1.553, 0.896, 5.292], [-1.553, 0.896, 5.292], [0.0, 3.586, 5.292], [1.552, 0.897, 7.159], [-0.001, 3.587, 7.159], [-1.553, 0.897, 7.159], [1.553, 2.69, 7.803], [0.0, 0.0, 7.803], [-1.553, 2.69, 7.803], [1.554, 2.691, 9.651], [0.001, 0.002, 9.651], [-1.552, 2.691, 9.651], [-1.553, 0.897, 10.372], [1.553, 0.897, 10.372], [0.0, 3.587, 10.373], [-0.004, 1.792, 11.982], [1.549, 4.482, 11.982], [3.102, 1.792, 11.982], [1.55, 2.689, 13.11], [4.656, 2.689, 13.11], [-1.556, 2.689, 13.11], [3.103, 3.586, 14.235], [1.55, 0.896, 14.235], [-0.003, 3.586, 14.235], [-0.007, 1.793, 16.51], [-3.113, 1.793, 16.51], [3.099, 1.793, 16.51], [1.544, 0.893, 18.768], [3.097, 3.583, 18.768], [-0.009, 3.583, 18.768], [1.544, 2.687, 19.904], [-1.562, 2.687, 19.904], [4.65, 2.687, 19.904], [-0.01, 1.79, 21.038], [1.544, 4.479, 21.038], [3.096, 1.79, 21.038], [1.542, 0.894, 23.301], [3.096, 3.584, 23.301], [-0.01, 3.584, 23.301], [-0.009, 1.786, 25.56], [1.544, 4.476, 25.56], [3.097, 1.786, 25.56], [1.544, 2.682, 26.694], [-1.562, 2.682, 26.694], [4.65, 2.682, 26.694], [1.544, 0.889, 27.829], [3.097, 3.579, 27.829], [-0.009, 3.579, 27.829], [-0.013, 1.788, 30.092], [-3.118, 1.788, 30.092], [3.093, 1.788, 30.092]]}, "structure_relaxed_in_r2scan": {"lattice_angstrom": [[4.659, 2.69, 0.0], [-4.659, 2.69, 0.0], [1.544, 0.888, 47.233]], "species": ["Ti", "Ti", "Ti", "C", "C", "C", "Ti", "Ti", "Ti", "Al", "Al", "Al", "N", "N", "N", "Al", "Al", "Al", "N", "N", "N", "Al", "Al", "Al", "N", "N", "N", "Al", "Al", "Al", "N", "N", "N", "Al", "Al", "Al", "N", "N", "N", "Al", "Al", "Al", "N", "N", "N", "Al", "Al", "Al", "N", "N", "N", "Al", "Al", "Al", "N", "N", "N", "Al", "Al", "Al", "N", "N", "N", "Ti", "Ti", "Ti", "C", "C", "C", "Ti", "Ti", "Ti", "Al", "Al", "Al", "Ti", "Ti", "Ti", "C", "C", "C", "Ti", "Ti", "Ti", "Al", "Al", "Al", "Ti", "Ti", "Ti", "C", "C", "C", "Ti", "Ti", "Ti", "Al", "Al", "Al"], "cartesian_positions_angstrom": [[1.554, 2.692, -14.887], [0.0, 5.382, -14.887], [-1.552, 2.692, -14.887], [0.0, 1.794, -13.766], [-1.552, 4.484, -13.766], [1.553, 4.484, -13.766], [0.0, 3.588, -12.594], [-1.552, 0.898, -12.594], [-3.105, 3.588, -12.594], [1.553, 2.69, -10.299], [4.659, 2.69, -10.299], [-1.552, 2.69, -10.299], [0.0, 3.586, -9.667], [1.553, 0.896, -9.667], [3.106, 3.586, -9.667], [0.0, 3.586, -7.776], [-1.552, 0.896, -7.776], [1.553, 0.897, -7.776], [0.001, 5.379, -7.169], [1.553, 2.69, -7.169], [-1.553, 2.689, -7.169], [-1.553, 2.69, -5.278], [-0.0, -0.0, -5.278], [1.553, 2.689, -5.278], [1.553, 0.896, -4.67], [-1.553, 0.897, -4.67], [0.0, 3.586, -4.67], [1.553, 0.897, -2.781], [-1.553, 0.897, -2.781], [0.0, 3.586, -2.781], [-1.553, 2.69, -2.193], [0.0, 0.0, -2.193], [1.553, 2.69, -2.193], [-1.553, 2.69, -0.294], [0.0, 0.0, -0.294], [1.553, 2.69, -0.294], [1.553, 0.897, 0.294], [-1.553, 0.897, 0.294], [0.0, 3.586, 0.294], [1.553, 0.897, 2.193], [-1.553, 0.897, 2.193], [0.0, 3.586, 2.193], [-1.553, 2.69, 2.781], [0.0, 0.0, 2.781], [1.553, 2.69, 2.781], [-1.554, 2.69, 4.673], [-0.001, -0.0, 4.673], [1.552, 2.689, 4.673], [1.552, 0.896, 5.28], [-1.554, 0.897, 5.28], [-0.001, 3.586, 5.28], [1.551, 0.896, 7.172], [-0.002, 3.586, 7.172], [-1.554, 0.896, 7.172], [1.551, 2.69, 7.776], [-0.002, -0.0, 7.776], [-1.555, 2.689, 7.776], [1.55, 2.69, 9.663], [-0.003, 0.0, 9.663], [-1.556, 2.69, 9.663], [-1.556, 0.897, 10.307], [1.55, 0.897, 10.307], [-0.003, 3.586, 10.307], [-0.004, 1.793, 11.98], [1.549, 4.483, 11.98], [3.102, 1.793, 11.98], [1.549, 2.69, 13.081], [4.655, 2.69, 13.081], [-1.557, 2.69, 13.081], [3.102, 3.584, 14.205], [1.549, 0.894, 14.205], [-0.004, 3.584, 14.205], [-0.005, 1.787, 16.469], [-3.111, 1.787, 16.469], [3.101, 1.787, 16.469], [1.547, 0.894, 18.729], [3.1, 3.584, 18.729], [-0.006, 3.584, 18.729], [1.546, 2.686, 19.867], [-1.559, 2.686, 19.867], [4.652, 2.686, 19.867], [-0.007, 1.79, 20.999], [1.546, 4.48, 20.999], [3.099, 1.79, 20.999], [1.546, 0.896, 23.269], [3.098, 3.586, 23.269], [-0.007, 3.586, 23.269], [-0.008, 1.788, 25.533], [1.545, 4.478, 25.533], [3.098, 1.788, 25.533], [1.545, 2.685, 26.668], [-1.561, 2.685, 26.668], [4.651, 2.685, 26.668], [1.545, 0.892, 27.805], [3.098, 3.581, 27.805], [-0.008, 3.581, 27.805], [-0.008, 1.784, 30.07], [-3.114, 1.784, 30.07], [3.098, 1.784, 30.07]]}}], "notes_on_the_results": {"notes": ["a negative interface energy may mean that the two crystals gain by reacting, or may come from where a free chemical potential was put in its range. The barrier is that of the arrangements found, and another search could give a different one", "the search could add or remove atoms at the chemical potentials given, as if from a reservoir, and the interface energy includes what that gained; had the two crystals been their only source, with pure elements left over, the same cells would give 1.46 J/m², or less if those elements reacted in turn"]}, "run_times": ["structure search with the learned potential PET-MAD, 2 runs (99 to 203 atoms): 575 to 1,149 s each on 16 vCPUs (AMD EPYC).", "r²SCAN relaxation in our DFT code (99 atoms): 210 s on 16 vCPUs (AMD EPYC).", "r²SCAN single point in our DFT code (99 atoms): 405 s on 16 vCPUs (Intel Xeon)."]}